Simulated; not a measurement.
{"formula": "BaLa2ZnS5", "space_group": "I4/mcm", "property": "elastic stiffness", "method": {"name": "r²SCAN, from the stresses under strains of about 1% with the atoms relaxed, at 0 K", "program": "dft", "known_error": "In our tests of r²SCAN on semiconductors and insulators without moments, the bulk modulus was typically 6% from the measured one (167 crystals), and the shear modulus 4%, mostly too high (57)."}, "notes": ["The constants are the independent ones, in Voigt's notation, with x along a and y in the plane of a and b.", "The first three moduli are a polycrystal's, as Hill's means of Reuss's and Voigt's bounds, and they give the sound speeds and the Debye temperature. The hydrostatic bulk modulus is a single crystal's, in the limit of zero pressure. The minimum conductivity is Cahill's estimate of what vibrations alone would carry in the same solid fully disordered, at high temperature, and isn't the crystal's.", "An elastically stable crystal can still have unstable vibrations.", "The remaining notes are on the crystal's structure and ground state.", "The gap in r²SCAN is typically 20 to 30% too narrow, by our tests."], "structure": {"cell": {"a": 8.009, "c": 13.671}, "sites": [["Ba", "4a", 0, 0, 0.25], ["La", "8h", 0.1632, 0.6632, 0], ["Zn", "4b", 0, 0.5, 0.25], ["S", "4c", 0, 0, 0], ["S", "16l", 0.1495, 0.6495, 0.3633]], "relaxed_in": "r²SCAN", "starting_structure": "a measured one from the Crystallography Open Database"}, "values": {"bulk_modulus_GPa": 62.9, "shear_modulus_GPa": 35.0, "young_modulus_GPa": 88.5, "poisson_ratio": 0.27, "elastically_stable": true, "elastic_constants_GPa": {"C11": 102, "C12": 44.4, "C13": 39.8, "C33": 114, "C44": 36.3, "C66": 38.3}, "density_g_per_cm3": 4.85, "hydrostatic_bulk_modulus_GPa": 62.9, "bulk_modulus_bounds_GPa": [62.9, 62.9], "shear_modulus_bounds_GPa": [34.8, 35.1], "universal_anisotropy_index": 0.05, "bulk_over_shear_modulus": 1.8, "young_moduli_along_x_y_z_GPa": [78.0, 78.0, 91.9], "linear_compressibilities_along_x_y_z_per_TPa": [5.46, 5.46, 4.98], "longitudinal_sound_speed_km_per_s": 4.75, "transverse_sound_speed_km_per_s": 2.68, "mean_sound_speed_km_per_s": 2.98, "debye_temperature_K": 307, "minimum_lattice_thermal_conductivity_W_per_m_K": 0.67}, "ground_state": {"method": "r²SCAN", "program": "dft", "energy_above_hull_meV_per_atom": 0, "magnetic_order": "none"}, "run_times": {"this_property": ["r²SCAN relaxation in a fixed cell for the elastic constants, 5 runs (18 atoms, 75 k-points): from 9 s (2 steps) to 21 s (4 steps) on 16 vCPUs (AMD EPYC), summing to 82 s."]}}